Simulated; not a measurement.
{"formula": "BaBr2·2H2O", "space_group": "C2/c", "property": "electric field gradients and quadrupole couplings", "method": {"name": "r²SCAN", "program": "dft", "known_error": "In our tests on 74 crystals, 83 quadrupole couplings of various elements lay typically 10% from the measured ones, and within 25% four times in five, though small ones can be far off."}, "notes": ["The gradients are for atoms at rest. Vzz is the tensor's principal value of largest size. A coupling is the size of eQVzz/h, for the isotope's tabulated quadrupole moment Q (Stone, IAEA, INDC(NDS)-0833, 2021). A site's number counts its element's sites in the structure's order.", "Our tests had no ²H. Where water or a CH₃, NH₃ or NH₄ group turns, a measured coupling is an average, and can be far smaller.", "The remaining notes are on the crystal's structure and ground state.", "The gap in r²SCAN is typically 20 to 30% too narrow, by our tests."], "caution": "Some of these results are doubtful; see the notes after them.", "structure": {"cell": {"a": 10.496, "b": 7.165, "c": 8.381, "beta": 113.53}, "sites": [["Ba", "4e", 0, 0.1023, 0.25], ["O", "8f", 0.0073, 0.2387, 0.9408], ["H", "8f", 0.073, 0.3136, 0.6306], ["H", "8f", 0.0869, 0.3154, 0.95], ["Br", "8f", 0.2172, 0.4758, 0.3519]], "relaxed_in": "r²SCAN", "starting_structure": "a calculated one from the Materials Project"}, "values": {"sites": {"Ba": {"Vzz_1e21_V_per_m2": 8.93, "asymmetry": 0.71, "isotope": "137Ba", "quadrupole_coupling_size_MHz": 51.0, "highest_NQR_line_MHz": 27.6}, "O": {"Vzz_1e21_V_per_m2": -13.6, "asymmetry": 0.8, "isotope": "17O", "quadrupole_coupling_size_MHz": 8.45, "highest_NQR_line_MHz": 2.31}, "H1": {"Vzz_1e21_V_per_m2": 3.73, "asymmetry": 0.11, "isotope": "2H", "quadrupole_coupling_size_MHz": 0.257, "highest_NQR_line_MHz": 0.2}, "H2": {"Vzz_1e21_V_per_m2": 3.72, "asymmetry": 0.11, "isotope": "2H", "quadrupole_coupling_size_MHz": 0.257, "highest_NQR_line_MHz": 0.2}, "Br": {"Vzz_1e21_V_per_m2": -1.07, "asymmetry": 0.2, "Vzz_axis": "at 31° to the line to its nearest atom, an H", "isotope": "79Br", "quadrupole_coupling_size_MHz": 8.0, "highest_NQR_line_MHz": 4.03}}}, "ground_state": {"method": "r²SCAN", "program": "dft", "energy_above_hull_meV_per_atom": 0, "magnetic_order": "none"}, "notes_on_the_results": {"notes": ["By Löwdin's projections, Br's p orbital along the axis of Vzz holds 1.86 electrons, and the two across it 1.84 each on average. These counts move charge from anions to cations, so they compare only between sites with like neighbours, and to about 0.03 electron. In our tests an imbalance of under 0.2 electron followed the gradient poorly.", "Where the asymmetry is near 1, Vzz's sign and axis say little."]}, "run_times": {"this_property": ["r²SCAN single point with electric field gradients (18 atoms, 144 k-points): 6 s on 16 vCPUs (AMD EPYC).", "r²SCAN single point (18 atoms, 144 k-points): 7 s on 16 vCPUs (AMD EPYC).", "Together these used 3.5 vCPU-minutes."]}}